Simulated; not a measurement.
{"formula": "ZrGe2", "space_group": "Cmcm", "property": "Bader charges", "method": {"name": "r²SCAN, with Bader's analysis of the density", "program": "our DFT code", "known_error": "In our tests on over 100 crystals, our DFT code's and VASP's mean charges of an element differed by 0.01 e in the median, and by about 0.3 e at most, in perchlorates, where our DFT code's match a calculation with all the electrons."}, "notes": ["Sites are numbered by element in the order of the structure's list, and are given only where an element's atoms differ by 0.05 e or more.", "A Bader charge is not an oxidation state: in a salt it's usually smaller, and in an alloy it also counts how the atoms share the space.", "Our own script averages the atoms' charges, and gives any maximum of the density on a bond between two like atoms of a non-metal or metalloid to those atoms.", "Electrons between the atoms, as in an electride, count as an atom's unless the density has a maximum there."], "structure": {"cell": {"a": 3.815, "b": 15.235, "c": 3.77}, "sites": [["Zr", "4c", 0, 0.1062, 0.25], ["Ge", "4c", 0, 0.4425, 0.25], ["Ge", "4c", 0, 0.7496, 0.25]], "relaxed_in": "r²SCAN", "starting_structure": "a measured one from the Crystallography Open Database"}, "values": {"mean_charges_e": {"Zr": 1.47, "Ge": -0.74}, "charges_of_unlike_sites_e": {"Ge1": -0.9, "Ge2": -0.57}, "mean_basin_volumes_Å3": {"Zr": 14.5, "Ge": 20.1}}, "ground_state": {"method": "r²SCAN", "program": "our DFT code", "energy_above_hull_meV_per_atom": 0, "magnetic_order": "none"}, "run_times": {"this_property": ["Our DFT code, r²SCAN single point with Bader charges (6 atoms, 800 k-points): 29 s on 4 vCPUs (Intel Xeon)."]}}